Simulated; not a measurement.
{"formula": "Hf2ZrSn", "space_group": "Cmcm", "property": "electric field gradients and quadrupole couplings", "method": {"name": "r²SCAN", "program": "dft", "known_error": "In our tests on 74 crystals, 83 quadrupole couplings of various elements lay typically 10% from the measured ones, and within 25% four times in five, though small ones can be far off."}, "notes": ["The gradients are for atoms at rest. Vzz is the tensor's principal value of largest size. A coupling is the size of eQVzz/h, for the isotope's tabulated quadrupole moment Q (Stone, IAEA, INDC(NDS)-0833, 2021). A site's number counts its element's sites in the structure's order.", "Spin–orbit coupling is left out, which can move the gradients at and beside Hf and Sn. In our tests it moved some heavy elements' by next to nothing, and Bi's in Bi₂Se₃ by over half."], "caution": "Some of these results are doubtful; see the notes after them.", "structure": {"cell": {"a": 4.213, "b": 20.634, "c": 4.2}, "sites": [["Hf", "4c", 0, 0.0535, 0.25], ["Hf", "4c", 0, 0.4445, 0.25], ["Zr", "4c", 0, 0.6937, 0.25], ["Sn", "4c", 0, 0.836, 0.25]], "relaxed_in": "r²SCAN", "starting_structure": "a calculated one from the Alexandria database"}, "values": {"sites": {"Hf1": {"Vzz_1e21_V_per_m2": -11.0, "asymmetry": 0.07, "Vzz_axis": "along b", "isotope": "177Hf", "quadrupole_coupling_size_MHz": 898, "highest_NQR_line_MHz": 192}, "Hf2": {"Vzz_1e21_V_per_m2": -9.8, "asymmetry": 0.09, "Vzz_axis": "along b", "isotope": "177Hf", "quadrupole_coupling_size_MHz": 798, "highest_NQR_line_MHz": 171}, "Zr": {"Vzz_1e21_V_per_m2": -7.31, "asymmetry": 0.04, "isotope": "91Zr", "quadrupole_coupling_size_MHz": 31.1, "highest_NQR_line_MHz": 9.33}, "Sn": {"Vzz_1e21_V_per_m2": -3.84, "asymmetry": 0.17}}}, "ground_state": {"method": "r²SCAN", "program": "dft", "energy_above_hull_meV_per_atom": 8, "magnetic_order": "none"}, "notes_on_the_results": {"notes": ["At Zr and Sn, a coarser mesh of k-points may change the gradient by up to a quarter, or by 0.04 × 10²¹ V/m² where it is small."]}, "run_times": {"this_property": ["r²SCAN single point with electric field gradients, 2 runs (8 atoms): 22 s (2,080 k-points) and 23 s (1,024 k-points) on 16 vCPUs (AMD EPYC)."]}}